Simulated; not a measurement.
{"formula": "Sr2ZnN2", "space_group": "I4/mmm", "property": "point defect", "of": {"defect": "Mn on Zn's site"}, "method": {"name": "r²SCAN supercell at one k-point, searched from several starting structures in PBEsol, corrected for its size, and set against HSE06's band edges", "program": "VASP 6.6.1, with our DFT code for the band edges and the permittivity, and pydefect 0.10.1 for the correction", "known_error": "Twenty-nine levels of Ti to Cu, nearly all in tetrahedral semiconductors, were 0.2 eV from measured ones on average, but both in gaps of over 3.5 eV were 0.8 too high; formation energies were 0.5 eV off for Schottky and Frenkel pairs, nearly all in halides, and a like calculation of neutral oxygen vacancies was 0.8 eV off."}, "notes": ["Only the nearest neighbours are listed, so longer bonds may be left out.", "The remaining notes are on the crystal's structure and ground state.", "The gap in r²SCAN is typically 20 to 30% too narrow, by our tests."], "caution": "Some of these results are doubtful; see the notes after them.", "values": {"host_band_gap_eV": 1.67, "stable_charges": [1, 0, -1], "transition_levels": [{"charges": "+1/0", "above_valence_band_eV": 0.64, "below_conduction_band_eV": 1.03}, {"charges": "0/-1", "above_valence_band_eV": 1.38, "below_conduction_band_eV": 0.29}], "formation_energy_with_fermi_level_at_valence_band_top_eV": {"+1": 0.29, "0": 0.93, "-1": 2.31}, "formation_energy_with_fermi_level_in_mid_gap_eV": 0.93, "growth_for_these_energies": {"favours_the_defect": "most", "chemical_potentials_from_elements_at_0_K_eV": {"Mn": -1.02, "Zn": -0.19}, "in_equilibrium_with": ["solid Sr₄Zn₅₁ from the Materials Project", "solid Sr₂MnN₃ (structure by analogy)", "solid Sr₃MnN₃ from the Materials Project"]}, "unpaired_electrons": {"+1": 2, "0": null, "-1": 4}, "capture_of_a_carrier": {"charge_before": 1, "captures": "electron", "zero_phonon_line_eV": 1.03, "relaxation_energy_eV": null, "mean_phonon_energy_meV": null, "huang_rhys_factor": null, "classical_barrier_to_nonradiative_capture_eV": null, "emission_peak_if_radiative_eV": null, "emission_width_at_300_K_eV": null}}, "structure": {"cell": {"a": 3.853, "c": 12.773}, "sites": [["Sr", "4e", 0, 0, 0.3415], ["Zn", "2a", 0, 0, 0], ["N", "4e", 0, 0, 0.1425]], "relaxed_in": "r²SCAN", "starting_structure": "a measured one from the Crystallography Open Database"}, "ground_state": {"method": "r²SCAN", "program": "our DFT code", "energy_above_hull_meV_per_atom": 0, "magnetic_order": "none"}, "notes_on_the_results": {"notes": ["Charges from +3 to −3 were calculated, in a supercell of 60 atoms whose images lie 10.9 Å apart. There, at one mean-value k-point, away from Γ, VASP relaxed 32 defect structures with PBEsol, and then, with r²SCAN, the best at each charge that the defect held. A relaxation stops, often at its first step in the second functional, once it is predicted to gain under 4 meV more in the first or 8 meV in the second, and that gain is counted. One that runs out of steps may have up to 50 meV left. The size correction (after Kumagai and Oba) uses a static permittivity of 15.4.", "Aligned by the mean electrostatic potential, HSE06's valence-band top lies 0.50 eV below r²SCAN's, and its conduction-band bottom 0.04 eV above r²SCAN's, whose gap is 1.13 eV with the supercell's settings. Unless it is said below, a deep level stays put while those edges move, so its depth changes by that edge's shift.", "At a charge of +1, with two unpaired electrons and 80% of the atoms' spin on one Mn, it has 2 N at 1.73 Å, where Zn had 2 N at 1.82 Å. At a charge of 0, with one unpaired electron and 82% of the atoms' spin on one Mn, it has 2 N at 1.73 Å, where Zn had 2 N at 1.82 Å. At a charge of −1, with four unpaired electrons and 98% of the atoms' spin on one Mn, it has 2 N at 1.88 Å, where Zn had 2 N at 1.82 Å.", "At a charge of +1 the defect can capture an electron from the conduction-band bottom, which frees 1.03 eV. The energy that the atoms then give to phonons is too sensitive to the small forces that were left on the initial structure, so it isn't given, and nor is what follows from it. Any error in HSE06's gap passes into these energies. Transitions within Mn's own d or f shells weren't calculated.", "Where Mn has a partly filled d or f shell, its levels are less sure, since r²SCAN misplaces such a shell. The spin isn't settled, since with three unpaired electrons the charge of 0 lies only about 0.13 eV higher than with one.", "N₂ is taken as no richer than at 1000 K and 1 bar, and all else is at 0 K. Elemental Mn is taken as antiferromagnetic, body-centred cubic δ-Mn. That came out below α-Mn, the real form at room temperature, in the collinear magnetic orders that we calculated."]}, "run_times": {"this_property": ["Our DFT code, r²SCAN single point (5 atoms, 100 k-points): 5 s on 4 vCPUs (AMD EPYC).", "Our DFT code, HSE06 single point with band energies (5 atoms, 147 k-points, bands at 3 k-points): 39 s on 16 vCPUs (AMD EPYC).", "Our DFT code, r²SCAN single point with band energies (5 atoms, 243 k-points, bands at 4 k-points): 7 s on 4 vCPUs (AMD EPYC).", "Our DFT code, r²SCAN DFPT Γ-point phonons, permittivity and Born charges with their ground state (5 atoms, 243 k-points, further k-points of its own for the field's response): 18 s on 16 vCPUs (AMD EPYC).", "pydefect, finite-size charge corrections, 32 runs: 1 to 3 s each on 4 vCPUs, summing to 77 s.", "Its runs, timed or not, include those on the perfect crystal, and any on an element, but not those behind its hull of competing phases."]}}